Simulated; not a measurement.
{"formula": "Tl2CaBr4", "space_group": "Pbam", "property": "effective masses", "method": {"name": "r²SCAN+rVV10 without spin–orbit coupling or phonons, as the bare bands' conductivity masses, averaged over each edge's carriers at 300 K", "program": "The DFT code and BoltzTraP2 26.3.1", "known_error": "Without spin–orbit coupling, masses in compounds of Tl, Pb, Bi, Po or At can be far off, and in our tests on two lead chalcogenides were about four times the measured ones or more."}, "notes": ["A carrier's mass is the harmonic mean over directions.", "The distance to the next band is the least at one k-point, among the states within 0.1 eV of the edge.", "Spin–orbit coupling on its heavy atoms can change the masses markedly.", "Coordinates of k are in the reciprocal axes of the conventional cell.", "The remaining notes are on the crystal's structure and ground state.", "Without spin–orbit coupling, the gap in r²SCAN+rVV10 of a halide of Tl or Pb is typically about 10% too narrow.", "With spin–orbit coupling a gap in r²SCAN+rVV10 is usually too narrow, so it needn't be nearer the real one than the gap without."], "structure": {"cell": {"a": 8.436, "b": 12.853, "c": 4.384}, "sites": [["Tl", "4g", 0.0841, 0.3235, 0], ["Ca", "2b", 0, 0, 0.5], ["Br", "4g", 0.2108, 0.0603, 0], ["Br", "4h", 0.1342, 0.7966, 0.5]], "relaxed_in": "r²SCAN+rVV10", "starting_structure": "a guess, made by putting other elements into another crystal's structure, and relaxing or resizing it with learned potentials"}, "values": {"electron_mass_mₑ": 0.64, "electron_masses_by_direction_mₑ": {"along c": 0.33, "along a": 0.82, "along b": 2.6}, "electron_density_of_states_mass_mₑ": 0.89, "effective_density_of_conduction_states_at_300_K_per_cm3": 2.1e+19, "conduction_bottom_at": "zone-boundary point k = (0, 0, 0.5)", "distance_to_the_next_conduction_band_eV": 0.0, "hole_mass_mₑ": 0.83, "hole_masses_by_direction_mₑ": {"along a": 0.59, "along c": 0.61, "along b": 3.3}, "hole_density_of_states_mass_mₑ": 1.2, "effective_density_of_valence_states_at_300_K_per_cm3": 3.1e+19, "valence_top_at": "zone-boundary point k = (0, 0, 0.5)", "distance_to_the_next_valence_band_eV": 0.0}, "ground_state": {"method": "r²SCAN+rVV10", "program": "dft", "energy_above_hull_meV_per_atom": 14, "magnetic_order": "none"}, "run_times": {"this_property": ["r²SCAN+rVV10 single point with band energies, 5 runs (14 atoms, 30 k-points): from 6 s (bands at 30 k-points) to 59 s (bands at 320 k-points) on 16 vCPUs, summing to 1.9 min.", "r²SCAN+rVV10 single point with band energies (14 atoms, 30 k-points, bands at 14 k-points): 17 s on 4 vCPUs (AMD EPYC).", "BoltzTraP2, band interpolation and Boltzmann transport (14 atoms, 4 bands, 445 irreducible k-points): 12 s on 4 vCPUs (AMD EPYC).", "Together these used 32 vCPU-minutes."]}}